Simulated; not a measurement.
{"formula": "SrLaAsTe", "space_group": "R3m", "property": "electric field gradients and quadrupole couplings", "method": {"name": "r²SCAN+rVV10", "program": "dft", "known_error": "In our tests on 74 crystals, 83 quadrupole couplings of various elements lay typically 10% from the measured ones, and within 25% four times in five, though small ones can be far off."}, "notes": ["The gradients are for atoms at rest. Vzz is the tensor's principal value of largest size. A coupling is the size of eQVzz/h, for the isotope's tabulated quadrupole moment Q (Stone, IAEA, INDC(NDS)-0833, 2021).", "Spin–orbit coupling is left out, which can move the gradients at and beside Te. In our tests it moved some heavy elements' by next to nothing, and Bi's in Bi₂Se₃ by over half.", "The remaining notes are on the crystal's structure and ground state.", "Without spin–orbit coupling, a narrow gap in r²SCAN+rVV10 of a compound of Sb, Te, Hg or Tl can be too wide as well as too narrow.", "With spin–orbit coupling a gap in r²SCAN+rVV10 is usually too narrow, so it needn't be nearer the real one than the gap without."], "values": {"sites": {"Sr": {"Vzz_1e21_V_per_m2": -0.6, "asymmetry": 0.0, "isotope": "87Sr", "quadrupole_coupling_size_MHz": 4.44, "highest_NQR_line_MHz": 0.74}, "La": {"Vzz_1e21_V_per_m2": 2.29, "asymmetry": 0.0, "isotope": "139La", "quadrupole_coupling_size_MHz": 11.4, "highest_NQR_line_MHz": 2.45}, "As": {"Vzz_1e21_V_per_m2": 1.94, "asymmetry": 0.0, "Vzz_axis": "along c", "isotope": "75As", "quadrupole_coupling_size_MHz": 14.6, "highest_NQR_line_MHz": 7.31}, "Te": {"Vzz_1e21_V_per_m2": 0.84, "asymmetry": 0.0}}}, "structure": {"cell": {"a": 4.511, "c": 22.513}, "sites": [["Sr", "3a", 0, 0, 0], ["La", "3a", 0, 0, 0.4833], ["As", "3a", 0, 0, 0.7485], ["Te", "3a", 0, 0, 0.241]], "relaxed_in": "r²SCAN+rVV10", "starting_structure": "a calculated one from the Alexandria database"}, "ground_state": {"method": "r²SCAN+rVV10", "program": "dft", "energy_above_hull_meV_per_atom": 73, "magnetic_order": "none"}, "notes_on_the_results": {"notes": ["By Löwdin's projections, As's p orbital along the axis of Vzz holds 1.35 electrons, and the two across it 1.35 each on average. These counts move charge from anions to cations, so they compare only between sites with like neighbours, and to about 0.03 electron. In our tests an imbalance of under 0.2 electron followed the gradient poorly."]}, "run_times": {"this_property": ["r²SCAN+rVV10 single point with electric field gradients (4 atoms, 256 k-points): 13 s on 4 vCPUs (AMD EPYC).", "r²SCAN+rVV10 single point (4 atoms, 256 k-points): 18 s on 4 vCPUs (AMD EPYC).", "Together these used 2.1 vCPU-minutes."]}}